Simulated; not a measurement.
{"formula": "PbB4O7", "space_group": "Pmn2_1", "property": "relaxed structure and ground state", "method": {"name": "r²SCANh", "program": "dft", "in_general": "The crystal is relaxed with density functional theory in a plane-wave PAW code, using r²SCANh, a hybrid of r²SCAN with a tenth of exact exchange, with spin. DFT starts from a learned potential's guess (PET-MAD or PET-OMat) where that lies near the starting structure, and from the starting structure too where the guess goes far. A few collinear magnetic orders are tried wherever a moment survives, and the relaxation keeps the starting symmetry unless such an order lowers it. All this is at 0 K, for perfectly ordered crystals, without zero-point energy, spin–orbit coupling, a Hubbard U or long-range dispersion forces. Here r²SCAN relaxes each crystal first and searches its magnetic orders. r²SCANh then relaxes it again on a coarser k-mesh, and its energy is corrected to the usual mesh by the change that r²SCAN shows between the two. That leaves an error of about 2 meV per atom in an insulator, and up to 20 in a metal. Where both functionals give a crystal no moments and a gap of over 0.15 eV, and r²SCAN shows that the coarser mesh displaces its structure, that is corrected in the same way.", "caveats": ["Spin–orbit coupling, which is left out, may narrow this gap. In our tests on 186 insulators with lead, pooled over methods from PBE and r²SCAN to hybrids and G₀W₀, it took 0.3 eV off the gap in the median, and up to 1.4."]}, "values": {"volume_Å3_per_atom": 8.51, "density_g_per_cm3": 5.89, "formation_energy_eV_per_atom": -2.443, "band_gap_eV": 5.57, "least_direct_gap_eV": 6.26, "magnetic_order": "none"}, "structure": {"cell": {"a": 10.835, "b": 4.449, "c": 4.238}, "sites": [["Pb", "2a", 0, 0.1959, 0], ["B", "4b", 0.1221, 0.674, 0.491], ["B", "4b", 0.2485, 0.8234, 0.9637], ["O", "2a", 0, 0.7641, 0.3838], ["O", "4b", 0.1368, 0.7303, 0.8228], ["O", "4b", 0.1447, 0.361, 0.4171], ["O", "4b", 0.2194, 0.8722, 0.3179]], "relaxed_in": "r²SCANh", "starting_structure": "a measured one from the Crystallography Open Database", "before_relaxation": {"space_group": "Pmn2_1", "cell": {"a": 10.86, "b": 4.463, "c": 4.251}, "sites": [["Pb", "2a", 0, 0.1984, 0], ["B", "4b", 0.1224, 0.675, 0.4932], ["B", "4b", 0.2479, 0.82, 0.9652], ["O", "2a", 0, 0.765, 0.3842], ["O", "4b", 0.1361, 0.73, 0.8252], ["O", "4b", 0.1448, 0.362, 0.4182], ["O", "4b", 0.2195, 0.872, 0.3182]]}}, "measured": ["Measured at 293 K: a = 10.860 Å, b = 4.463 Å and c = 4.251 Å (Corker and Glazer, Acta Crystallographica B, 1996; COD 2101476). The relaxed volume is 0.8% smaller. In the measured cell, the relaxed fractional coordinates put every atom within 0.02 Å of its measured place."], "notes_on_the_results": {"notes": ["Relaxed PbB₄O₇: space group Pmn2_1, 24 atoms in the primitive cell, 8.51 Å³ per atom, 5.89 g/cm³", "Neighbours: Pb has 14 O at 2.47 to 3.15 Å [1 more O at 3.24 Å]. B1 and B2 have 4 O at 1.41 to 1.56 Å. O1 has 2 B at 1.46 Å (131° apart) and 1 Pb at 2.52 Å. O2 has 2 B at 1.41 and 1.44 Å (124° apart) and 2 Pb at 2.66 and 2.90 Å. O3 has 2 B at 1.43 and 1.45 Å (131° apart) and 2 Pb at 2.47 and 3.02 Å. O4 has 3 B (1 at 1.53, 1 at 1.55 and 1 at 1.56 Å). The shortest Pb–B distance is 3.17 Å.", "Formation energy: −2.443 eV per atom, from fcc Pb (space group Fm-3m), α-rhombohedral B (space group R-3m) and O₂ molecules.", "Magnetism: no moments.", "r²SCAN had relaxed the crystal to 8.57 Å³ per atom.", "Band gap (r²SCANh): 5.57 eV, indirect, from the zone-boundary point k = (0, 0.5, 0) to Γ. The least direct gap is 6.26 eV, at Γ. Spin–orbit coupling, which is left out, may narrow this gap. In our tests on 186 insulators with lead, pooled over methods from PBE and r²SCAN to hybrids and G₀W₀, it took 0.3 eV off the gap in the median, and up to 1.4. On this structure r²SCAN's gap is 4.82 eV, and its least direct gap is 5.49 eV. Here k is in the reciprocal axes of the conventional cell."]}, "run_times": {"this_calculation": ["r²SCAN single point, 4 runs (24 atoms): from 11 s (18 k-points) to 38 s (196 k-points) on 4 vCPUs (AMD EPYC), summing to 1.7 min.", "r²SCAN relaxation (24 atoms, 60 k-points, 5 steps): 7 s on 16 vCPUs (AMD EPYC).", "r²SCANh relaxation (24 atoms, 18 k-points, 5 steps): 59 s on 16 vCPUs (AMD EPYC).", "r²SCAN single point with band energies (24 atoms, 60 k-points, bands at 87 k-points): 13 s on 16 vCPUs (AMD EPYC).", "r²SCAN single point with band energies (24 atoms, 60 k-points, bands at 25 k-points): 25 s on 4 vCPUs (AMD EPYC).", "r²SCANh single point with band energies (24 atoms, 36 k-points, bands at 3 k-points): 35 s on 16 vCPUs (AMD EPYC).", "Together these used 39 vCPU-minutes."]}}